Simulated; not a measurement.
{"formula": "Zr7Zn", "space_group": "Fm-3m", "property": "plasma frequency and Fermi velocity", "method": {"name": "r²SCAN", "program": "The DFT code and BoltzTraP2 26.3.1", "known_error": "In our tests on 28 metals, its plasma frequencies missed the measured ones by 13% in the median and were mostly too high, most of all in the magnets Fe and FeSn, at 1.7 and 2.6 times the measured."}, "notes": ["BoltzTraP2 interpolated the bands from 286 irreducible k-points. The sums over the Fermi surface are at 300 K, without spin–orbit coupling. The plasma frequency is Drude's, unscreened. All electrons are taken to have one mean free path λ, which isn't calculated. Correlations that make electrons heavier are left out."], "caution": "The crystal's structure or ground state is in some doubt; see the notes after the results.", "values": {"plasma_frequency_eV": 3.86, "rms_fermi_velocity_1e5_m_per_s": 2.83, "resistivity_times_mean_free_path_1e-16_ohm_m2": 10.4}, "structure": {"cell": {"a": 8.92}, "sites": [["Zr", "4a", 0, 0, 0], ["Zr", "24d", 0, 0.25, 0.25], ["Zn", "4b", 0.5, 0.5, 0.5]], "relaxed_in": "r²SCAN", "starting_structure": "a calculated one from the Alexandria database"}, "ground_state": {"method": "r²SCAN", "program": "dft", "energy_above_hull_meV_per_atom": 136, "magnetic_order": "none"}, "notes_on_the_results": {"notes": ["On their own k-mesh, these sums have 1.57 states per eV and atom at the Fermi level.", "The remaining notes are on the crystal's structure and ground state.", "Another structure of this formula, one from Alexandria in space group P4/mmm, lies 68 meV per atom below the crystal."]}, "run_times": {"this_property": ["r²SCAN single point with band energies, 3 runs (8 atoms, 7×7×7 k-mesh): from 19 s (bands at 22 k-points) to 26 s (bands at 120 k-points) on 4 vCPUs (Intel Xeon), summing to 69 s.", "r²SCAN single point with band energies, 4 runs (8 atoms, 7×7×7 k-mesh): from 8 s (bands at 286 k-points) to 19 s (bands at 320 k-points) on 16 vCPUs (Intel Xeon), summing to 59 s.", "BoltzTraP2, band interpolation and Boltzmann transport, 4 runs (8 atoms): from 4 s (8 bands, 22 irreducible k-points) to 5 s (9 bands, 286 irreducible k-points) on 4 vCPUs (AMD EPYC), summing to 17 s.", "Together these used 21 vCPU-minutes."]}}